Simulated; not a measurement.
{"material": "amorphous SiO₂/largely crystalline HfO₂ with an oxide layer of 75% Dy and 25% Sm", "family": "dipole layers between amorphous silica and largely crystalline hafnia", "design": {"dopant": "Dy", "codopant": "Sm", "share": 25}, "added_cations_1e14_per_cm2": {"Dy": 5.44, "Sm": 1.81}, "method": "Learned potentials made this structure. NEP89 quenched the two films, and PET-MAD relaxed them, and then, with every mass set to 25 u, melted the middle of the stack at 5000 K, held it at 3200 K for 4.5 ps, cooled it to 1400 K in 9 ps and then to 100 K, and relaxed it. r²SCAN in our DFT code at 500 eV (PAW, Γ point, dipole correction) then relaxed it for up to 12 steps, towards 0.12 eV/Å. Atoms tagged 0 stayed where the potentials put them, and those tagged 2 moved as one body. The undoped stacks' and crystalline oxides' values were calculated beforehand in our DFT code, with the same PAW files. A threshold shift is the vacuum step of a blank, which is the same stack with a layer of HfO₂, less this stack's. The learned potential is poor for open 4f shells, so it melted Y in place of Dy, and only the DFT relaxation tells the two apart. There Dy is trivalent, with its 4f electrons held in the core, so their levels are left out of the gap. The learned potential is poor for open 4f shells, so it melted Y in place of Sm, and only the DFT relaxation tells the two apart. There Sm is trivalent, with its 4f electrons held in the core, so their levels are left out of the gap.", "check_against_measurements": "This method missed its check: for six elements, differences between mean shifts were 0.32 V off, where 0.25 was allowed and predicting no change gives 0.44. That supports a large change's direction, and not its size. The other quantities are unchecked. Measured with Dy alone, in other stacks: about −0.25 V from a 1 nm cap, of which an unknown share reached the interface (Van Elshocht et al., Journal of Vacuum Science and Technology B 27, 209, 2009). No measured shift was compared for Sm.", "limits": "There is no silicon channel, gate metal or fixed charge, and the layer was put at the interface by hand. The potentials have no explicit long-range electrostatics. PET-MAD's energies favour large dipoles more than r²SCAN's do, so it probably exaggerates differences between layers. The slab's free faces can set its gap. The melt's height is fixed by an assumed volume for each oxide, which the added thickness mostly repeats.", "note": "This is one small glass. Its step scatters from glass to glass by 0.6 to 1.2 V, depending on the layer, so only the mean of many is a prediction. A state's shares are as our DFT code divides it among the atoms, and another division would give other shares.", "caution": "Some of these results are doubtful; see the notes after them.", "zero_of_the_shifts": "The blank only adds HfO₂ to HfO₂, which should shift nothing, yet its vacuum step lies 0.26 ± 0.05 V from that of the stack with no layer, for an unknown cause. So the zero of these shifts is unsure by about that much, and those from the blank were mostly more negative than the measured ones.", "threshold_shift_of_all_cells_V": {"mean": -0.396, "standard_error": 0.062, "cells": 128, "mean_from_the_stack_with_no_layer": -0.131}, "r2SCAN": {"vacuum_step_hafnia_less_silica_eV": -1.016, "slab_gap_eV": 4.243, "highest_filled_state_shares": {"O": 0.95, "Si": 0.0, "Hf": 0.04, "Dy": 0.01, "Sm": 0.0}, "lowest_empty_state_shares": {"O": 0.56, "Si": 0.04, "Hf": 0.25, "Dy": 0.13, "Sm": 0.03}, "threshold_shift_V": -0.086, "largest_force_left_eV_per_angstrom": 0.264, "dopants": {"Dy": {"effective_coordination_number": 4.97, "oxygen_bond_angstrom": 2.23, "share_of_its_oxygens_on_Si": 0.45, "share_of_its_oxygens_on_Hf": 0.62}, "Sm": {"effective_coordination_number": 5.57, "oxygen_bond_angstrom": 2.349, "share_of_its_oxygens_on_Si": 0.67, "share_of_its_oxygens_on_Hf": 0.33}}, "Si_O_Si_bridges": 40, "oxygens_on_one_Si": 16, "O_O_bonds": 0}, "structure_from_the_learned_potentials": {"cell_angstrom": [10.5, 10.5, 29.0], "elements": "O Si O Si O O Si Si O Si O Si O O O O Si O O O O Si Si O O O Si O O O O O Si O O O O Si O O O O Si O O Si Si Si O O O Si O O Si O O O O O O Si Si O O O O O Si Si Si Si O O O O O Hf O Hf O Hf O O O O Hf O O O Hf O O O Hf Hf O O O O O Hf O O O Hf O O O O O Hf Hf Hf Hf Hf Hf O O Hf O O O O Hf Hf O Hf O O Hf O Hf O O O O Hf Hf Hf O O O O O O O Dy O Dy O O Sm O O O Dy Sm O Dy Dy Dy O O", "tags": "11000111100000111010100001100110101010001001010000001100100111111111110012121112111122121221121111122122122212211212212221221212222211112212121111111111111111111111", "positions_angstrom": [[0.51, 5.75, 11.96], [7.185, 1.224, 10.563], [5.775, 4.204, 5.385], [0.482, 7.724, 6.028], [7.397, 4.171, 7.394], [3.162, 3.971, 9.831], [1.994, 0.186, 12.168], [1.922, 6.526, 11.821], [7.88, 10.1, 14.089], [7.151, 4.893, 5.948], [1.87, 5.605, 8.263], [2.647, 4.184, 8.274], [4.549, 8.046, 6.286], [10.038, 4.964, 7.259], [7.034, 2.484, 9.516], [8.702, 1.488, 11.422], [5.628, 7.088, 9.725], [0.224, 9.252, 5.484], [7.128, 7.82, 9.77], [6.677, 8.81, 7.399], [6.184, 1.055, 11.749], [1.114, 0.074, 5.936], [10.056, 5.0, 5.628], [2.691, 8.866, 8.189], [0.391, 0.531, 7.304], [5.198, 5.79, 10.593], [4.126, 4.606, 11.028], [0.072, 7.45, 7.603], [1.223, 1.496, 5.155], [9.972, 5.924, 9.661], [1.367, 3.61, 15.486], [8.544, 4.627, 5.124], [2.939, 8.646, 9.82], [0.797, 4.043, 5.148], [0.807, 1.332, 11.748], [3.434, 2.932, 5.439], [7.151, 10.389, 9.651], [5.918, 7.465, 6.917], [4.088, 4.281, 7.538], [10.306, 6.548, 5.146], [2.154, 7.296, 13.175], [8.363, 1.619, 7.489], [0.286, 5.98, 8.284], [10.377, 3.552, 10.632], [2.669, 10.062, 5.989], [7.862, 9.017, 15.297], [9.507, 0.617, 8.112], [7.537, 9.067, 8.744], [5.611, 6.534, 8.209], [2.092, 7.518, 5.976], [8.942, 9.605, 8.216], [4.738, 3.371, 6.342], [9.344, 2.943, 16.744], [10.149, 1.208, 9.435], [7.131, 2.637, 7.879], [1.788, 3.089, 7.401], [8.493, 4.976, 11.805], [5.706, 2.26, 7.112], [6.842, 6.506, 5.98], [6.812, 2.808, 14.417], [3.191, 0.787, 13.049], [10.238, 3.435, 15.449], [5.616, 7.014, 15.366], [2.48, 9.913, 10.781], [4.522, 8.277, 9.992], [2.093, 7.374, 10.44], [0.208, 5.159, 17.981], [3.033, 5.325, 12.038], [10.168, 1.992, 10.786], [9.863, 5.066, 11.036], [1.808, 2.898, 5.764], [3.081, 8.616, 6.624], [7.255, 0.708, 18.271], [1.953, 9.056, 23.872], [1.98, 2.899, 20.226], [5.453, 9.054, 23.868], [4.036, 8.526, 18.389], [8.815, 9.578, 18.577], [1.166, 2.373, 17.959], [3.704, 2.656, 23.434], [3.667, 3.092, 18.139], [3.788, 1.854, 19.877], [8.91, 0.342, 20.239], [9.531, 4.919, 15.154], [3.706, 4.126, 22.044], [7.205, 4.125, 22.053], [8.781, 4.266, 18.244], [1.962, 6.613, 23.817], [1.912, 8.055, 19.643], [0.203, 4.129, 22.056], [7.203, 2.652, 23.439], [8.263, 6.182, 17.793], [5.44, 0.302, 20.087], [8.953, 6.612, 23.824], [3.61, 6.871, 19.585], [0.304, 1.56, 19.712], [6.894, 3.508, 17.721], [8.88, 8.129, 20.025], [2.004, 5.521, 20.191], [1.957, 3.805, 23.864], [7.207, 1.4, 21.853], [5.055, 4.42, 17.305], [3.712, 6.654, 21.858], [0.196, 1.403, 21.858], [3.397, 5.579, 18.031], [5.456, 5.243, 22.341], [0.201, 9.374, 22.059], [7.206, 6.652, 21.862], [8.775, 5.383, 20.14], [3.702, 9.374, 22.052], [8.951, 3.803, 23.872], [9.952, 6.696, 16.386], [1.938, 4.162, 18.633], [3.705, 7.905, 23.445], [2.049, 9.648, 18.439], [0.203, 7.908, 23.452], [8.953, 5.244, 22.348], [1.976, 0.292, 20.212], [5.455, 1.36, 23.804], [7.204, 7.904, 23.448], [3.702, 1.399, 21.853], [6.299, 6.205, 14.162], [7.206, 9.372, 22.054], [5.455, 6.61, 23.818], [5.429, 10.035, 18.085], [0.202, 2.656, 23.442], [5.489, 2.908, 20.049], [5.454, 10.488, 22.335], [0.205, 6.655, 21.867], [8.951, 9.055, 23.876], [1.952, 10.491, 22.341], [5.451, 3.802, 23.865], [7.345, 6.884, 19.591], [3.569, 0.574, 18.302], [0.161, 0.011, 18.435], [9.02, 2.792, 19.608], [1.952, 1.364, 23.809], [8.952, 10.492, 22.342], [7.159, 1.864, 19.873], [1.956, 5.245, 22.342], [4.144, 3.868, 15.623], [8.95, 1.361, 23.815], [1.31, 6.819, 15.682], [5.485, 6.076, 19.947], [6.335, 8.486, 15.592], [8.395, 9.959, 16.514], [1.035, 9.844, 13.214], [7.399, 1.622, 16.176], [9.786, 2.35, 14.323], [9.622, 0.518, 13.339], [2.125, 10.134, 16.4], [4.017, 7.234, 15.103], [2.272, 8.648, 14.834], [8.888, 7.775, 15.098], [6.856, 8.604, 18.566], [5.758, 6.146, 16.73], [5.126, 1.949, 13.27], [2.704, 5.399, 14.679], [4.854, 3.565, 11.97], [2.87, 1.781, 16.498], [0.109, 6.84, 19.66], [7.698, 4.698, 13.767], [10.261, 8.105, 17.758], [5.321, 0.781, 16.382]]}, "structure_after_r2SCAN": {"cell_angstrom": [10.5, 10.5, 29.0], "elements": "O Si O Si O O Si Si O Si O Si O O O O Si O O O O Si Si O O O Si O O O O O Si O O O O Si O O O O Si O O Si Si Si O O O Si O O Si O O O O O O Si Si O O O O O Si Si Si Si O O O O O Hf O Hf O Hf O O O O Hf O O O Hf O O O Hf Hf O O O O O Hf O O O Hf O O O O O Hf Hf Hf Hf Hf Hf O O Hf O O O O Hf Hf O Hf O O Hf O Hf O O O O Hf Hf Hf O O O O O O O Dy O Dy O O Sm O O O Dy Sm O Dy Dy Dy O O", "tags": "11000111100000111010100001100110101010001001010000001100100111111111110012121112111122121221121111122122122212211212212221221212222211112212121111111111111111111111", "positions_angstrom": [[0.37, 5.894, 11.98], [7.074, 1.235, 10.516], [5.775, 4.204, 5.385], [0.482, 7.724, 6.028], [7.397, 4.171, 7.394], [3.121, 3.946, 9.828], [1.717, 0.184, 12.041], [1.784, 6.66, 11.73], [7.207, 10.641, 13.922], [7.151, 4.893, 5.948], [1.87, 5.605, 8.263], [2.647, 4.184, 8.274], [4.549, 8.046, 6.286], [10.038, 4.964, 7.259], [7.014, 2.521, 9.501], [8.561, 1.464, 11.416], [5.574, 7.085, 9.735], [0.224, 9.252, 5.484], [7.069, 7.848, 9.786], [6.677, 8.81, 7.399], [5.921, 1.112, 11.557], [1.114, 0.074, 5.936], [10.056, 5.0, 5.628], [2.691, 8.866, 8.189], [0.391, 0.531, 7.304], [5.142, 5.774, 10.61], [4.001, 4.634, 11.058], [0.072, 7.45, 7.603], [1.223, 1.496, 5.155], [9.95, 5.96, 9.634], [0.858, 4.034, 15.254], [8.544, 4.627, 5.124], [2.864, 8.663, 9.799], [0.797, 4.043, 5.148], [0.734, 1.499, 11.715], [3.434, 2.932, 5.439], [7.125, 10.406, 9.607], [5.918, 7.465, 6.917], [4.088, 4.281, 7.538], [10.306, 6.548, 5.146], [2.134, 7.557, 12.976], [8.363, 1.619, 7.489], [0.286, 5.98, 8.284], [10.125, 3.638, 10.75], [2.669, 10.062, 5.989], [7.362, 9.497, 15.081], [9.507, 0.617, 8.112], [7.537, 9.067, 8.744], [5.611, 6.534, 8.209], [2.092, 7.518, 5.976], [8.942, 9.605, 8.216], [4.738, 3.371, 6.342], [8.808, 3.46, 16.436], [10.072, 1.291, 9.436], [7.131, 2.637, 7.879], [1.788, 3.089, 7.401], [8.268, 5.28, 11.656], [5.706, 2.26, 7.112], [6.842, 6.506, 5.98], [6.461, 3.061, 14.175], [2.902, 0.549, 13.094], [9.729, 3.855, 15.134], [5.256, 7.294, 15.422], [2.337, 9.953, 10.69], [4.436, 8.247, 10.022], [1.93, 7.418, 10.305], [-0.328, 5.697, 17.633], [2.865, 5.435, 11.94], [10.017, 2.064, 10.803], [9.716, 5.205, 11.047], [1.808, 2.898, 5.764], [3.081, 8.616, 6.624], [6.675, 1.172, 18.009], [1.342, 9.685, 23.552], [1.336, 3.438, 19.965], [4.842, 9.683, 23.548], [3.45, 9.024, 18.056], [8.237, 10.085, 18.332], [0.505, 2.884, 17.689], [3.093, 3.286, 23.114], [2.911, 3.55, 17.868], [3.129, 2.328, 19.529], [8.303, 0.906, 19.934], [9.024, 5.313, 14.752], [3.095, 4.755, 21.723], [6.594, 4.754, 21.732], [8.272, 4.804, 17.929], [1.351, 7.242, 23.496], [1.325, 8.598, 19.332], [-0.408, 4.758, 21.735], [6.592, 3.281, 23.118], [7.781, 6.71, 17.464], [4.826, 0.928, 19.783], [8.342, 7.241, 23.503], [3.009, 7.402, 19.278], [-0.323, 2.106, 19.418], [6.466, 3.873, 17.53], [8.277, 8.632, 19.717], [1.382, 6.095, 19.895], [1.346, 4.434, 23.544], [6.596, 2.029, 21.532], [4.549, 4.745, 17.417], [3.1, 7.283, 21.538], [-0.416, 2.032, 21.537], [2.82, 6.038, 17.804], [4.845, 5.872, 22.02], [-0.41, 10.004, 21.738], [6.595, 7.282, 21.541], [8.184, 5.925, 19.818], [3.091, 10.003, 21.731], [8.34, 4.433, 23.552], [9.516, 7.22, 16.009], [1.315, 4.692, 18.39], [3.094, 8.534, 23.124], [1.439, 10.177, 18.127], [-0.408, 8.537, 23.131], [8.342, 5.874, 22.028], [1.426, 0.855, 19.875], [4.843, 1.99, 23.484], [6.592, 8.534, 23.128], [3.091, 2.029, 21.532], [5.894, 6.469, 14.211], [6.594, 10.001, 21.734], [4.844, 7.239, 23.497], [4.855, 10.532, 17.754], [-0.409, 3.286, 23.122], [4.823, 3.544, 19.432], [4.843, 11.117, 22.015], [-0.406, 7.284, 21.546], [8.34, 9.685, 23.556], [1.341, 11.121, 22.021], [4.84, 4.431, 23.544], [6.743, 7.382, 19.232], [3.007, 1.07, 17.922], [-0.436, 0.507, 18.186], [8.461, 3.345, 19.323], [1.34, 1.994, 23.488], [8.34, 11.121, 22.022], [6.548, 2.464, 19.5], [1.345, 5.874, 22.022], [3.785, 4.208, 15.639], [8.338, 1.99, 23.495], [0.864, 7.302, 15.4], [4.886, 6.567, 19.687], [5.978, 8.777, 15.529], [7.966, 10.452, 16.26], [0.601, 9.867, 12.928], [7.02, 2.045, 15.961], [9.446, 2.568, 14.154], [9.292, 0.596, 13.409], [1.45, 10.685, 16.099], [3.688, 7.586, 15.153], [2.137, 9.148, 14.611], [8.545, 8.438, 14.708], [6.256, 9.11, 18.288], [5.308, 6.473, 16.824], [4.966, 1.798, 13.258], [2.398, 5.761, 14.586], [4.634, 3.604, 12.086], [2.159, 2.34, 16.198], [-0.484, 7.372, 19.321], [7.13, 4.956, 13.434], [9.732, 8.594, 17.427], [4.919, 1.035, 15.961]]}, "notes_on_the_results": {"known_limit": "Where our DFT code holds a lanthanide's 4f shell in the core, it uses pslibrary's PAW files with an added f projector. That projector was set by agreement with VASP, so a repeat in VASP isn't wholly independent. "}, "run_times": ["melt and quench of 2 cells with the learned potential PET-MAD, 64 runs (164 atoms): 2,102 to 5,793 s each on 4 vCPUs (AMD EPYC, Intel Xeon).", "r²SCAN relaxation in our DFT code, 128 runs (164 atoms): 162 to 1,256 s each on 16 vCPUs (AMD EPYC, Intel Xeon).", "HSE06 single point in our DFT code, 4 runs (164 atoms): 432 to 1,277 s each on 16 vCPUs (AMD EPYC, Intel Xeon)."]}